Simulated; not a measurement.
{"formula": "NiIr2F9", "space_group": "P321", "property": "relaxed structure and formation energy", "method": {"name": "r²SCAN", "program": "our DFT code", "known_error": "On oxides and halides in our tests, it missed measured formation enthalpies by 0.07 eV per atom and volumes by 1% on average. Its competing phases and elements may have used any of our builds. Put on one zero, their energies agreed within 0.13 meV per atom in nine of ten, but about one magnetic run in fifty ended in another state."}, "notes": ["A learned potential took the relaxation's first steps, and DFT finished it. No distortion of lower symmetry was looked for, except any that an order of spins or orbitals brings, so the crystal may be unstable against one.", "The values with spin–orbit coupling rest on a further run, with no atom moved and the spins started along c. All the others leave it out. In our tests on six compounds, our DFT code and VASP differed by 0.01 eV per atom on average in the coupling's effect on the formation energy.", "The hull is built from a list of measured and predicted phases of these elements, in the same method. Most of those were relaxed by a learned potential and then loosely by DFT, which in a few left the potential's cell as it was.", "In our tests the cohesive energies of 22 transition metals missed by 0.4 eV per atom on average, and a compound carries its elements' errors in proportion.", "The states at the Fermi level are averaged over about 0.1 eV.", "A label such as F1 counts that element's sites, in the structure's order.", "The formation energy is relative to ferromagnetic fcc Ni, fcc Ir and F₂ molecules.", "Our list of phases has no other structure of this formula, so none was compared.", "Without a U, r²SCAN can turn an insulating oxide or halide with moments into a metal.", "r²SCAN can give a metal moments that are too large, or that the real one lacks, and can choose the wrong order."], "caution": "Some of these results are doubtful; see the notes after them.", "structure": {"cell": {"a": 4.959, "c": 7.185}, "sites": [["Ni", "1a", 0, 0, 0], ["Ir", "2d", "1/3", "2/3", 0.3368], ["F", "3f", 0.6519, 0, 0.5], ["F", "6g", 0.0383, 0.3347, 0.1759]], "relaxed_in": "r²SCAN", "before_relaxation": {"source": "a calculated one, made by putting other elements into a structure from the Materials Project or the Crystallography Open Database and relaxing it with the learned potential PET-OMat", "space_group": "P321", "cell": {"a": 5.102, "c": 7.2}, "sites": [["Ni", "1a", 0, 0, 0], ["Ir", "2d", "1/3", "2/3", 0.3387], ["F", "3f", 0.6478, 0, 0.5], ["F", "6g", 0.0437, 0.3344, 0.1785]]}}, "values": {"formation_energy_eV_per_atom": -1.716, "energy_above_hull_meV_per_atom": 58, "cohesive_energy_eV_per_atom": 3.95, "band_gap_eV": 0.0, "states_at_fermi_level_per_eV_per_atom": 0.3, "unenhanced_sommerfeld_coefficient_mJ_per_K2_per_mol_of_atoms": 0.7, "density_g_per_cm3": 6.66, "volume_Å3_per_atom": 12.75, "magnetic_order": "ferromagnetic", "kind_of_order_is_decided_in_this_method": false, "net_moment_μB_per_formula_unit": 3.0, "formation_energy_with_spin_orbit_eV_per_atom": -1.75, "band_gap_with_spin_orbit_eV": 0.0, "states_at_fermi_level_with_spin_orbit_per_eV_per_atom": 0.43, "dimensions_of_bonding": 3, "is_polar": false, "nearest_neighbours_Å": {"Ir–F": 1.94, "Ni–F": 2.02}, "neighbours": {"Ni": "6 F at 2.02 Å [NiF₆ trigonal prism]", "Ir": "6 F (3 at 1.94 and 3 at 2.00 Å) [IrF₆ octahedron]", "F1": "2 Ir at 2.00 Å (136° apart)", "F2": "1 Ir at 1.94 Å and 1 Ni at 2.02 Å (Ir–F–Ni 142°)"}, "shortest_distances_of_other_pairs_Å": {"Ir–Ir": 3.7, "Ni–Ir": 3.75}, "lowest_mixture_of_other_formulas": [{"formula": "NiIrF6", "space_group": "R-3", "share_of_atoms": 0.667, "formation_energy_eV_per_atom": -1.894, "structure_is_by_analogy": true}, {"formula": "IrF3", "space_group": "R-3c", "share_of_atoms": 0.333, "formation_energy_eV_per_atom": -1.534, "structure_is_from": "the Materials Project"}], "energy_above_that_mixture_meV_per_atom": 58}, "notes_on_the_results": {"notes": ["In r²SCAN+U the crystal comes out ferrimagnetic instead.", "Through its 6 F, Ni shares corners with 6 Ir. Through its 6 F, Ir shares corners with 3 Ni and 3 Ir (Ir–F–Ir 136°).", "The magnetic order is undecided, since the lowest states are too close to rank with confidence.", "The Ni ions lie on a symmetry axis and, by a rough count from the net moment, may have their d level partly filled. Uniform strains that split it led to no clearly lower state, but no run started from a Jahn–Teller distortion that alternates from ion to ion. So r²SCAN could have missed a gap that needs such a distortion, or an order of the orbitals or charges.", "Its Fermi level lies about 0.3 eV below a gap of about 1.6 eV, with 1 hole between them for every 12 atoms."]}, "run_times": {"relaxation_and_ground_state": ["Our DFT code, r²SCAN single point, 23 runs: from 10 s (12 atoms, 72 k-points, spin-polarised) to 4.8 min (24 atoms, 400 k-points, spin-polarised) on 4 vCPUs, summing to 20 min.", "Our DFT code, r²SCAN single point, 2 runs (spin-polarised, light settings): 9 s (12 atoms, 144 k-points) and 2.1 min (48 atoms, 96 k-points) on 16 vCPUs.", "Our DFT code, r²SCAN relaxation, 2 runs (spin-polarised): 33 s (12 atoms, 288 k-points, 7 steps) and 58 s (24 atoms, 60 k-points, 5 steps) on 4 vCPUs (AMD EPYC).", "Our DFT code, r²SCAN single point with band energies, 3 runs (12 atoms, 800 k-points, spin-polarised): from 48 s (bands at 37 k-points) to 1.7 min (bands at 32 k-points) on 4 vCPUs, summing to 3.4 min.", "Our DFT code, r²SCAN single point with density of states (12 atoms, 144 k-points, 1,152-point k-mesh for the density of states, spin-polarised): 75 s on 4 vCPUs (Intel Xeon Platinum 8124M).", "Our DFT code, r²SCAN+SOC single point with density of states (12 atoms, 144 k-points, 1,152-point k-mesh for the density of states): 50 s on 16 vCPUs (AMD EPYC).", "Together these used 2.6 vCPU-hours."]}}